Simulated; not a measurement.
{"formula": "K3GaF6", "space_group": "R-3", "property": "orbital make-up of the electronic states", "method": {"name": "r²SCAN, with Löwdin's projections of the states", "program": "our DFT code", "known_error": "In our tests on 61 crystals, our DFT code and VASP agreed within 0.05 eV on a centre and 1 point on a share nine times in ten, but another choice of orbitals often changes a share by 10 to 60% of itself, and typically moves a centre by 0.1 eV, or by 0.3 for an early metal's d and 0.7 for a metal's p."}, "notes": ["Our DFT code projects the states on free atoms' orbitals, made orthogonal by Löwdin's method, and our own script averages over energy, so counts and shares are approximate.", "A shell's centre is the mean energy of the middle 80% of its filled states, over all its element's atoms, and its marks are the means around their 10% and 90% points. Its count includes its share of the bonds, so a formally empty shell has one too.", "What a shell has below the lowest energy that is counted, as in the 2s bands of N, O and F, is left out, so its count can be short.", "Energies are from the valence-band top, and states are counted down to −12 eV, or −17 for K 3p and Ga 4s. A shell may have gaps between its marks, so its centre is a mean and needn't be a level. Weight in a distant band can pull a mark far out, and the centre too.", "The shares of the highest filled and the lowest empty state are means over any states that are degenerate with them. Those within 0.3 eV can differ, since a flatter band nearby can outweigh that state.", "The remaining notes are on the crystal's structure and ground state.", "The gap of a halide in r²SCAN is typically 25 to 35% too narrow, by our tests."], "caution": "Some of these results are doubtful; see the notes after them.", "structure": {"cell": {"a": 6.229, "c": 14.44}, "sites": [["K", "3a", 0, 0, 0], ["K", "6c", 0, 0, 0.259], ["Ga", "3b", 0, 0, 0.5], ["F", "18f", 0.0606, 0.4516, 0.2426]], "relaxed_in": "r²SCAN", "starting_structure": "a calculated one from the Open Quantum Materials Database"}, "values": {"filled_shells": {"K 3p": {"electrons_per_atom": 6.0, "centre_eV": -9.41, "lower_mark_eV": -9.6, "upper_mark_eV": -9.1}, "Ga 4s": {"electrons_per_atom": 0.4, "centre_eV": -4.15, "lower_mark_eV": -4.2, "upper_mark_eV": -4.1}, "Ga 4p": {"electrons_per_atom": 0.6, "centre_eV": -2.31, "lower_mark_eV": -3.0, "upper_mark_eV": -1.9}, "F 2p": {"electrons_per_atom": 5.7, "centre_eV": -0.9, "lower_mark_eV": -2.7, "upper_mark_eV": -0.1}}, "shares_within_0.3_eV_of_the_valence_band_top_percent": {"F 2p": 99, "the rest": 1}, "shares_within_0.3_eV_of_the_conduction_band_bottom_percent": {"Ga 4s": 9, "F 2p": 4, "the rest": 87}, "shares_of_the_highest_filled_state_percent": {"F 2p": 99, "the rest": 1}, "shares_of_the_lowest_empty_state_percent": {"Ga 4s": 8, "F 2p": 3, "the rest": 89}}, "ground_state": {"method": "r²SCAN", "program": "our DFT code", "energy_above_hull_meV_per_atom": 0, "magnetic_order": "none"}, "notes_on_the_results": {"notes": ["The highest energy at which K 3p holds most of the states is −8.99 eV, and the next band begins 4.70 eV above that.", "The rest of the states lies in shells that aren't named, such as most elements' outer s, or in no orbital, as between the atoms. At the conduction-band bottom it is so large that the named shells are a poor description. Most metals' empty p shells aren't projected on, so their neighbours' counts and shares take in part of that weight."]}, "run_times": {"this_property": ["Our DFT code, r²SCAN single point with density of states (10 atoms, 5×5×5 k-mesh, 11×11×11 k-mesh for the density of states): 17 s on 16 vCPUs (Intel Xeon)."]}}